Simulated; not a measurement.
{"formula": "K12O3SI4", "space_group": "Im-3m", "property": "Bader charges", "method": {"name": "r²SCAN+rVV10, with Bader's analysis of the density", "program": "our DFT code", "known_error": "In our tests on over 100 crystals, our DFT code's and VASP's mean charges of an element differed by 0.01 e in the median, and by about 0.3 e at most, in perchlorates, where our DFT code's match a calculation with all the electrons."}, "notes": ["A Bader charge is not an oxidation state: in a salt it's usually smaller, and in an alloy it also counts how the atoms share the space.", "Our own script averages the atoms' charges, and gives any maximum of the density on a bond between two like atoms of a non-metal or metalloid to those atoms.", "The values leave out spin–orbit coupling.", "The remaining notes are on the crystal's structure and ground state.", "The gap in r²SCAN+rVV10 is typically 20 to 30% too narrow, by our tests."], "structure": {"cell": {"a": 10.838}, "sites": [["K", "12d", 0.25, 0, 0.5], ["K", "12e", 0.2695, 0, 0], ["O", "6b", 0, 0.5, 0.5], ["S", "2a", 0, 0, 0], ["I", "8c", 0.25, 0.25, 0.25]], "relaxed_in": "r²SCAN+rVV10", "starting_structure": "a calculated one from the Alexandria database"}, "values": {"mean_charges_e": {"K": 0.79, "O": -1.53, "S": -1.52, "I": -0.84}, "mean_basin_volumes_Å3": {"K": 23.0, "O": 22.7, "S": 40.0, "I": 63.0}}, "ground_state": {"method": "r²SCAN+rVV10", "program": "our DFT code", "energy_above_hull_meV_per_atom": 36, "magnetic_order": "none"}, "run_times": {"this_property": ["Our DFT code, r²SCAN+rVV10 single point with Bader charges (20 atoms, 4×4×4 k-mesh): 48 s on 4 vCPUs (Intel Xeon)."]}}